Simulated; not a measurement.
{"formula": "SrCaMg2Sn2", "space_group": "P3m1", "property": "relaxed structure and formation energy", "method": {"name": "r²SCAN", "program": "dft", "known_error": "On alloys and other crystals with few anions or none in our tests, it missed measured formation enthalpies by 0.05 eV per atom and volumes by 1.5% on average. Its competing phases and elements may have used one too. Put on one zero, their energies agreed within 0.13 meV per atom in nine of ten, but about one magnetic run in fifty ended in another state."}, "notes": ["A learned potential took the relaxation's first steps, and DFT finished it. No distortion of lower symmetry was looked for, except any that an order of spins or orbitals brings, so the crystal may be unstable against one.", "The values with spin–orbit coupling rest on a further run, with no atom moved. All the others leave it out.", "The hull is built from a list of measured and predicted phases of these elements, in the same method. Most of those were relaxed by a learned potential and then loosely by DFT, which in a few left the potential's cell as it was.", "The states at the Fermi level are averaged over about 0.1 eV.", "A label such as Mg1 counts that element's sites, in the structure's order.", "Our list of phases has no other structure of this formula, so none was compared.", "r²SCAN puts grey tin, the reference for Sn, about 0.1 eV per atom too far below white tin, the metal (against the real difference in Mehl et al., arXiv:2010.07168). So a metal's formation energy can be about 0.1 eV too high for each Sn atom, as our fit to measured intermetallics also finds, with a wide scatter. That changes its energy above the hull only where elemental Sn is a competing phase."], "values": {"formation_energy_eV_per_atom": -0.609, "energy_above_hull_meV_per_atom": 50, "cohesive_energy_eV_per_atom": 2.91, "band_gap_eV": 0.0, "states_at_fermi_level_per_eV_per_atom": 0.08, "unenhanced_sommerfeld_coefficient_mJ_per_K2_per_mol_of_atoms": 0.18, "density_g_per_cm3": 4.04, "volume_Å3_per_atom": 28.32, "magnetic_order": "none", "formation_energy_with_spin_orbit_eV_per_atom": -0.61, "band_gap_with_spin_orbit_eV": 0.0, "states_at_fermi_level_with_spin_orbit_per_eV_per_atom": 0.08, "dimensions_of_bonding": 3, "is_polar": true, "nearest_neighbours_Å": {"Mg–Sn": 2.9, "Ca–Mg": 3.27, "Sr–Sn": 3.36}, "neighbours": {"Sr": "6 Sn (3 at 3.36 and 3 at 3.73 Å), 6 Mg (3 at 3.42 and 3 at 3.73 Å) and 2 Ca at 3.99 and 4.03 Å", "Ca": "6 Mg (3 at 3.27 and 3 at 3.57 Å), 6 Sn (3 at 3.29 and 3 at 3.62 Å) and 2 Sr at 3.99 and 4.03 Å", "Mg1": "4 Sn (3 at 2.93 and 1 at 3.21 Å), 3 Ca at 3.27 Å and 3 Sr at 3.73 Å", "Mg2": "4 Sn (3 at 2.90 and 1 at 3.65 Å), 3 Sr at 3.42 Å and 3 Ca at 3.57 Å [1 more Sn at 4.37 Å]", "Sn1": "4 Mg (3 at 2.90 and 1 at 3.21 Å), 3 Ca at 3.29 Å and 3 Sr at 3.73 Å", "Sn2": "4 Mg (3 at 2.93 and 1 at 3.65 Å), 3 Sr at 3.36 Å and 3 Ca at 3.62 Å [1 more Mg at 4.37 Å]"}, "lowest_mixture_of_other_formulas": [{"formula": "CaMgSn", "space_group": "Pnma", "share_of_atoms": 0.5, "formation_energy_eV_per_atom": -0.65, "structure_is_from": "the Materials Project"}, {"formula": "SrMgSn", "space_group": "Pnma", "share_of_atoms": 0.5, "formation_energy_eV_per_atom": -0.667, "structure_is_from": "the Materials Project"}], "energy_above_that_mixture_meV_per_atom": 50}, "structure": {"cell": {"a": 4.947, "c": 8.018}, "sites": [["Sr", "1a", 0, 0, 0], ["Ca", "1a", 0, 0, 0.4978], ["Mg", "1b", "1/3", "2/3", 0.3001], ["Mg", "1c", "2/3", "1/3", 0.7656], ["Sn", "1b", "1/3", "2/3", 0.7003], ["Sn", "1c", "2/3", "1/3", 0.2206]], "relaxed_in": "r²SCAN", "before_relaxation": {"source": "a calculated one from the Open Quantum Materials Database", "space_group": "P3m1", "cell": {"a": 4.969, "c": 7.902}, "sites": [["Sr", "1a", 0, 0, 0], ["Ca", "1a", 0, 0, 0.4985], ["Mg", "1b", "1/3", "2/3", 0.3003], ["Mg", "1c", "2/3", "1/3", 0.7684], ["Sn", "1b", "1/3", "2/3", 0.704], ["Sn", "1c", "2/3", "1/3", 0.2237]]}}, "notes_on_the_results": {"notes": ["The formation energy is relative to fcc Sr (ferromagnetic in r²SCAN, unlike the real metal; the moments lower it by about 8 meV per atom), fcc Ca, hcp Mg and grey Sn.", "No moments survive from a start with parallel spins.", "It has no gap, as the valence and conduction bands overlap, by at least 0.32 eV.", "With spin–orbit coupling it has no gap, as the valence and conduction bands overlap by at least 0.40 eV. Without it there is none, as they overlap by at least 0.32 eV. The two overlaps come from different k-points, so a change in them needn't all be the coupling's."]}, "run_times": {"relaxation_and_ground_state": ["The learned potential PET-MAD, first guess at the structure, which DFT may not use (6 atoms): 13 s on 4 vCPUs (AMD EPYC).", "r²SCAN single point, 4 runs (6 atoms): from 12 s (240 k-points, light settings) to 22 s (240 k-points, spin-polarised, light settings) on 4 vCPUs (AMD EPYC), summing to 69 s.", "r²SCAN relaxation (6 atoms, 288 k-points, 4 steps): 20 s on 4 vCPUs (AMD EPYC).", "r²SCAN single point with band energies, 2 runs (6 atoms, 320 k-points): 20 s (bands at 18 k-points) and 34 s (bands at 173 k-points) on 4 vCPUs (AMD EPYC).", "r²SCAN single point with band energies (6 atoms, 320 k-points, bands at 541 k-points): 19 s on 16 vCPUs (AMD EPYC).", "r²SCAN single point with density of states (6 atoms, 144 k-points, 1,152-point k-mesh for the density of states): 30 s on 4 vCPUs (AMD EPYC).", "r²SCAN+SOC single point with density of states (6 atoms, 144 k-points, 1,152-point k-mesh for the density of states): 22 s on 16 vCPUs (AMD EPYC).", "r²SCAN+SOC single point with band energies (6 atoms, 144 k-points, bands at 11 k-points): 29 s on 4 vCPUs (AMD EPYC).", "Together these used 25 vCPU-minutes."]}}